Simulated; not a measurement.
{"formula": "RbAlO2", "space_group": "Fd-3m", "property": "Seebeck coefficient against doping and temperature", "of": {"carriers": "holes"}, "method": {"name": "Boltzmann equation at a constant relaxation time, on r²SCAN's bands with spin–orbit coupling", "program": "The DFT code and BoltzTraP2 26.3.1", "known_error": "In our only tests with gaps over 1 eV in r²SCAN, on three oxides and TiCoSb, whose gaps reach 2.2 eV, it fell short of all 14 measured coefficients, typically by a third."}, "notes": ["BoltzTraP2 interpolated the bands from 72 k-points that symmetry leaves distinct, and misses further points near the edges by about 1 meV.", "Each mass is that of one parabolic band with as many holes and the same conductivity or Seebeck coefficient.", "While one sign of carrier conducts, the coefficient depends on how the relaxation time changes with energy, and not on its length. The second set of values has scattering in proportion to the density of states, which in doped crystals missed measurements by more, nearly always falling short, and sometimes had the wrong sign.", "Doping only moves the Fermi level in the static crystal's bands, which is crude at 10²¹ per cm³. Phonon drag and polarons are left out, and whether the crystal can be so doped or so heated isn't calculated.", "The remaining notes are on the crystal's structure and ground state.", "A real form can lie above another if it is made at high pressure or temperature. DFT can also misrank two forms, as r²SCAN puts rutile above anatase, and hcp Co above bcc.", "The gap in r²SCAN is typically 20 to 30% too narrow, by our tests."], "caution": "Some of these results are doubtful; see the notes after them.", "structure": {"origin_choice": 2, "cell": {"a": 8.024}, "sites": [["Rb", "8a", 0.125, 0.125, 0.125], ["Al", "8b", 0.375, 0.375, 0.375], ["O", "16d", 0.5, 0.5, 0.5]], "relaxed_in": "r²SCAN", "starting_structure": "a calculated one from the Materials Project"}, "values": {"net_doping_per_cm3": [1e+18, 1e+19, 1e+20, 1e+21], "seebeck_coefficient_microvolt_per_K": {"300 K": [760, 561, 363, 165], "600 K": [814, 616, 417, 218], "900 K": [844, 645, 447, 248]}, "seebeck_coefficient_with_scattering_by_density_of_states_microvolt_per_K": {"300 K": [752, 554, 356, 162], "600 K": [810, 612, 414, 216], "900 K": [840, 642, 444, 245]}, "conductivity_over_relaxation_time_1e18_per_ohm_m_s": {"300 K": [0.014, 0.14, 1.4, 13], "600 K": [0.012, 0.12, 1.2, 12], "900 K": [0.011, 0.11, 1.1, 11]}, "fermi_level_below_the_valence_band_top_eV": {"300 K": [-0.18, -0.12, -0.06, 0.02], "600 K": [-0.39, -0.27, -0.15, -0.02], "900 K": [-0.62, -0.44, -0.26, -0.07]}, "conductivity_mass_in_electron_masses": {"300 K": [2.0, 2.0, 2.0, 2.1], "600 K": [2.3, 2.3, 2.3, 2.4], "900 K": [2.5, 2.5, 2.5, 2.6]}, "seebeck_mass_in_electron_masses": {"300 K": [7.9, 7.8, 7.8, 7.0], "600 K": [6.0, 6.0, 5.9, 5.6], "900 K": [5.0, 5.0, 5.0, 4.8]}, "highest_power_factor_over_relaxation_time_1e10_W_per_m_K2_s": {"300 K": 36, "600 K": 57, "900 K": 66}, "doping_at_that_power_factor_per_cm3": {"300 K": 9e+20, "600 K": 1e+21, "900 K": 1e+21}, "seebeck_coefficient_at_that_power_factor_microvolt_per_K": {"300 K": 175, "600 K": 218, "900 K": 248}, "gap_of_these_bands_eV": 4.26}, "ground_state": {"method": "r²SCAN", "program": "dft", "energy_above_hull_meV_per_atom": 22, "magnetic_order": "none"}, "notes_on_the_results": {"notes": ["The bands have a gap of 4.26 eV, against a gap of 4.26 eV without spin–orbit coupling.", "Within 0.3 eV of their top, the valence bands have maxima at L (one valley), at Γ (one valley) and at Γ (one valley, 0.02 eV lower). Valleys with a barrier of under 15 meV between them count as one.", "The highest power factor is sought among the dopings of 10¹⁷ to 10²¹ per cm³ that give the coefficient the carriers' own sign, and leave the Fermi level within 0.5 eV of the gap. At 600 and 900 K it is still rising at one of those limits.", "The remaining notes are on the crystal's structure and ground state.", "The crystal lies 22 meV per atom above another structure of this formula, one from OQMD in space group Pbca."]}, "run_times": {"this_property": ["r²SCAN+SOC single point with band energies, 2 runs (8 atoms, 4×4×4 k-mesh): 6 s (bands at 20 k-points) and 7 s (bands at 10 k-points) on 4 vCPUs (AMD EPYC).", "r²SCAN+SOC single point with band energies (8 atoms, 4×4×4 k-mesh, bands at 70 k-points): 9 s on 16 vCPUs (AMD EPYC).", "BoltzTraP2, band interpolation and Boltzmann transport (8 atoms, 5 bands, 72 irreducible k-points): 5 s on 4 vCPUs (Intel Xeon).", "BoltzTraP2, band interpolation and search for valleys (8 atoms, 5 bands, 72 irreducible k-points): 6 s on 4 vCPUs (Intel Xeon).", "Together these used 4.0 vCPU-minutes."]}}